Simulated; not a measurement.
{"material": "amorphous SiO₂/largely crystalline HfO₂ with an oxide layer of 50% Ba and 50% Yb", "family": "dipole layers between amorphous silica and largely crystalline hafnia", "design": {"dopant": "Ba", "codopant": "Yb", "share": 50}, "added_cations_1e14_per_cm2": {"Ba": 3.63, "Yb": 3.63}, "method": "Learned potentials made this structure. NEP89 quenched the two films, and PET-MAD relaxed them, and then, with every mass set to 25 u, melted the middle of the stack at 5000 K, held it at 3200 K for 4.5 ps, cooled it to 1400 K in 9 ps and then to 100 K, and relaxed it. r²SCAN in VASP at 420 eV (PAW, Γ point, dipole correction) then relaxed it for up to 12 steps, towards 0.12 eV/Å. Atoms tagged 0 stayed where the potentials put them, and those tagged 2 moved as one body. A threshold shift is the vacuum step of a blank, which is the same stack with a layer of HfO₂, less this stack's. The learned potential is poor for open 4f shells, so it melted Lu in place of Yb, and only the DFT relaxation tells the two apart. There Yb is trivalent, with its 4f electrons held in the core, so their levels are left out of the gap. Our DFT code has no PAW file of Eu, Gd or Yb with 4f in the core, so VASP calculated these cells. The undoped ones are our DFT code's.", "check_against_measurements": "This method missed its check: for six elements, differences between mean shifts were 0.32 V off, where 0.25 was allowed and predicting no change gives 0.44. That supports a large change's direction, and not its size. The other quantities are unchecked. No measured shift was compared for Ba. No measured shift was compared for Yb.", "limits": "There is no silicon channel, gate metal or fixed charge, and the layer was put at the interface by hand. The potentials have no explicit long-range electrostatics. PET-MAD's energies favour large dipoles more than r²SCAN's do, so it probably exaggerates differences between layers. The slab's free faces can set its gap. The melt's height is fixed by an assumed volume for each oxide, which the added thickness mostly repeats.", "note": "This is one small glass. Its step scatters from glass to glass by 0.6 to 1.2 V, depending on the layer, so only the mean of many is a prediction. A state's shares are of its weight inside VASP's PAW spheres, and another division would give other shares.", "zero_of_the_shifts": "The blank only adds HfO₂ to HfO₂, which should shift nothing, yet its vacuum step lies 0.26 ± 0.05 V from that of the stack with no layer, for an unknown cause. So the zero of these shifts is unsure by about that much, and those from the blank were mostly more negative than the measured ones.", "threshold_shift_of_all_cells_V": {"mean": -0.922, "standard_error": 0.08, "cells": 127, "mean_from_the_stack_with_no_layer": -0.654}, "r2SCAN": {"vacuum_step_hafnia_less_silica_eV": -1.338, "slab_gap_eV": 3.983, "highest_filled_state_shares": {"Si": 0.0, "O": 0.81, "Hf": 0.07, "Ba": 0.01, "Yb": 0.12}, "lowest_empty_state_shares": {"Si": 0.0, "O": 0.15, "Hf": 0.85, "Ba": 0.0, "Yb": 0.0}, "threshold_shift_V": -0.035, "largest_force_left_eV_per_angstrom": 0.391, "dopants": {"Ba": {"effective_coordination_number": 5.03, "oxygen_bond_angstrom": 2.705, "share_of_its_oxygens_on_Si": 0.38, "share_of_its_oxygens_on_Hf": 0.62}, "Yb": {"effective_coordination_number": 4.42, "oxygen_bond_angstrom": 2.144, "share_of_its_oxygens_on_Si": 0.37, "share_of_its_oxygens_on_Hf": 0.58}}, "Si_O_Si_bridges": 43, "oxygens_on_one_Si": 10, "O_O_bonds": 0}, "structure_from_the_learned_potentials": {"cell_angstrom": [10.5, 10.5, 29.0], "elements": "Si Si Si O Si O Si O O O O Si Si Si Si O O Si O Si Si O O Si O Si O O Si O O Si O Si O Si Si O Si Si Si O O O O O O O O Si O O O O Si O O O O O O O O O O O O O O O O O O Hf Hf O O O O O O O O O Hf O O O O O O O O Hf O O O Hf O Hf O O Hf O Hf Hf Hf O O O Hf O O Hf Hf O O Hf O O Hf Hf O O O Hf Hf O O Hf Hf O Hf O O O O Hf Hf O O Hf O O O Ba Ba O Yb Ba O Yb O O O O O O O Yb Ba Yb", "tags": "101111000111011101011101101001101000010001110000010101001001000001010111211112112111222122212111221211221122222222112222112121111211212112121221111111111111111111", "positions_angstrom": [[2.92, 7.904, 12.954], [4.583, 10.281, 6.032], [7.298, 7.536, 10.536], [0.728, 2.271, 10.872], [1.662, 8.995, 15.381], [8.163, 3.957, 10.026], [7.96, 3.932, 8.418], [3.571, 0.845, 5.274], [2.392, 4.998, 7.536], [4.318, 8.319, 13.585], [6.109, 6.969, 9.586], [0.296, 8.982, 11.746], [2.43, 1.911, 5.791], [6.42, 9.172, 12.094], [4.746, 3.068, 10.371], [3.046, 0.659, 9.735], [4.439, 0.126, 7.635], [3.233, 5.586, 10.862], [9.932, 1.533, 7.291], [7.592, 3.316, 11.406], [9.868, 1.372, 11.04], [3.107, 6.472, 12.216], [4.771, 2.489, 8.813], [1.889, 3.114, 11.65], [4.566, 4.678, 10.6], [3.667, 1.329, 8.437], [7.28, 4.366, 12.565], [2.744, 3.464, 5.363], [8.448, 7.494, 6.589], [2.058, 8.992, 12.015], [1.666, 3.172, 13.208], [3.612, 7.319, 6.319], [5.121, 5.479, 14.691], [7.721, 10.218, 5.851], [0.664, 5.128, 5.67], [2.115, 6.365, 8.368], [6.062, 6.389, 8.058], [6.614, 7.421, 12.073], [2.249, 4.91, 5.912], [8.604, 1.15, 8.144], [9.87, 1.815, 5.687], [3.13, 6.567, 9.608], [0.913, 10.295, 14.85], [0.156, 8.603, 10.158], [9.361, 3.34, 5.349], [0.924, 1.578, 5.222], [7.606, 2.42, 7.959], [9.434, 7.773, 7.867], [8.337, 8.736, 5.549], [9.989, 7.393, 9.319], [4.711, 6.505, 7.198], [3.472, 2.537, 11.35], [7.852, 10.403, 7.463], [10.123, 7.99, 12.746], [9.651, 4.77, 6.093], [9.295, 4.494, 7.666], [0.639, 6.302, 9.03], [6.132, 10.405, 5.506], [3.072, 6.178, 5.263], [8.706, 6.822, 10.178], [4.128, 8.732, 5.733], [7.008, 7.414, 7.283], [8.808, 6.131, 5.759], [6.715, 4.896, 8.047], [2.352, 7.602, 7.329], [0.805, 8.23, 16.497], [8.712, 0.802, 5.107], [5.103, 9.746, 11.43], [2.51, 1.845, 7.418], [9.152, 0.956, 9.649], [7.508, 9.147, 10.805], [8.711, 2.201, 11.862], [8.716, 1.486, 23.819], [3.324, 6.849, 19.748], [5.736, 8.449, 18.152], [2.061, 8.766, 19.609], [2.301, 1.351, 19.281], [8.686, 3.237, 21.865], [4.016, 0.785, 13.821], [4.447, 6.638, 17.985], [1.031, 8.472, 23.893], [9.758, 6.606, 18.084], [9.569, 3.794, 17.96], [1.98, 3.83, 18.499], [4.84, 4.974, 22.349], [8.72, 8.478, 23.829], [8.683, 10.225, 21.873], [4.798, 3.196, 18.264], [5.96, 3.228, 22.052], [3.47, 1.479, 23.831], [8.689, 6.736, 21.863], [2.244, 5.608, 16.184], [0.716, 6.731, 22.063], [0.876, 5.081, 17.516], [7.713, 1.712, 19.103], [9.939, 4.981, 20.302], [3.472, 8.469, 23.819], [7.43, 6.727, 23.445], [9.952, 1.506, 20.285], [10.096, 4.982, 22.35], [5.848, 0.789, 16.068], [6.812, 4.353, 16.912], [7.424, 3.232, 23.445], [3.437, 6.708, 21.871], [8.636, 6.446, 19.733], [3.34, 10.307, 19.774], [10.096, 8.477, 22.362], [3.43, 10.231, 21.874], [3.431, 3.219, 21.865], [3.47, 4.965, 23.825], [10.097, 1.48, 22.357], [1.029, 1.48, 23.887], [1.027, 4.98, 23.883], [7.428, 10.229, 23.453], [4.956, 9.903, 14.947], [4.482, 10.095, 18.171], [0.708, 3.23, 22.067], [2.181, 10.226, 23.462], [6.281, 8.475, 23.877], [0.709, 10.227, 22.079], [8.928, 3.206, 19.724], [5.876, 4.999, 18.488], [6.275, 4.978, 23.874], [9.961, 10.043, 18.089], [8.717, 4.986, 23.816], [8.668, 3.967, 16.11], [3.338, 3.025, 19.656], [9.574, 8.393, 20.126], [7.142, 9.77, 18.603], [2.18, 6.722, 23.456], [0.443, 8.273, 18.457], [3.193, 9.245, 15.874], [4.839, 1.479, 22.355], [0.187, 4.09, 15.778], [6.277, 1.485, 23.878], [4.722, 1.412, 20.243], [4.658, 8.393, 20.154], [4.848, 8.473, 22.352], [8.79, 10.442, 19.597], [5.955, 10.229, 22.068], [6.903, 6.904, 18.798], [2.18, 3.226, 23.454], [5.962, 6.724, 22.054], [4.355, 5.043, 20.144], [1.972, 7.709, 14.276], [1.842, 2.114, 15.535], [8.778, 10.303, 15.352], [1.656, 6.508, 18.817], [3.413, 0.268, 11.741], [5.757, 2.84, 14.465], [6.126, 2.588, 11.092], [3.899, 6.78, 15.767], [6.712, 9.698, 13.592], [8.268, 2.29, 15.257], [10.358, 0.059, 11.864], [7.392, 4.64, 19.758], [1.948, 4.592, 10.959], [5.732, 8.288, 16.159], [8.492, 5.548, 14.872], [6.837, 6.058, 13.773], [0.354, 5.609, 13.742], [5.869, 1.269, 18.182]]}, "structure_after_r2SCAN": {"cell_angstrom": [10.5, 10.5, 29.0], "elements": "Si Si Si O Si O Si O O O O Si Si Si Si O O Si O Si Si O O Si O Si O O Si O O Si O Si O Si Si O Si Si Si O O O O O O O O Si O O O O Si O O O O O O O O O O O O O O O O O O Hf Hf O O O O O O O O O Hf O O O O O O O O Hf O O O Hf O Hf O O Hf O Hf Hf Hf O O O Hf O O Hf Hf O O Hf O O Hf Hf O O O Hf Hf O O Hf Hf O Hf O O O O Hf Hf O O Hf O O O Ba Ba O Yb Ba O Yb O O O O O O O Yb Ba Yb", "tags": "101111000111011101011101101001101000010001110000010101001001000001010111211112112111222122212111221211221122222222112222112121111211212112121221111111111111111111", "positions_angstrom": [[2.873, 7.713, 12.875], [4.583, 10.281, 6.032], [7.316, 7.406, 10.547], [0.769, 2.11, 10.81], [1.677, 8.664, 15.362], [8.169, 3.934, 10.022], [7.96, 3.932, 8.418], [3.571, 0.845, 5.274], [2.392, 4.998, 7.536], [4.306, 8.144, 13.402], [6.097, 6.932, 9.589], [0.25, 8.892, 11.78], [2.43, 1.911, 5.791], [6.43, 9.014, 12.076], [4.795, 2.989, 10.39], [3.06, 0.631, 9.728], [4.439, 0.126, 7.635], [3.244, 5.451, 10.787], [9.932, 1.533, 7.291], [7.621, 3.277, 11.404], [9.874, 1.285, 11.032], [3.005, 6.278, 12.152], [4.771, 2.489, 8.813], [1.932, 2.976, 11.553], [4.621, 4.6, 10.608], [3.667, 1.329, 8.437], [7.281, 4.325, 12.55], [2.744, 3.464, 5.363], [8.448, 7.494, 6.589], [2.009, 8.858, 12.012], [1.674, 3.058, 13.105], [3.612, 7.319, 6.319], [5.052, 5.162, 14.59], [7.721, 10.218, 5.851], [0.664, 5.128, 5.67], [2.115, 6.365, 8.368], [6.062, 6.389, 8.058], [6.624, 7.263, 12.069], [2.249, 4.91, 5.912], [8.604, 1.15, 8.144], [9.87, 1.815, 5.687], [3.161, 6.504, 9.588], [0.875, 9.956, 14.908], [0.101, 8.554, 10.187], [9.361, 3.34, 5.349], [0.924, 1.578, 5.222], [7.606, 2.42, 7.959], [9.434, 7.773, 7.867], [8.337, 8.736, 5.549], [9.973, 7.352, 9.314], [4.711, 6.505, 7.198], [3.548, 2.421, 11.378], [7.852, 10.403, 7.463], [10.077, 7.896, 12.782], [9.651, 4.77, 6.093], [9.295, 4.494, 7.666], [0.65, 6.292, 9.034], [6.132, 10.405, 5.506], [3.072, 6.178, 5.263], [8.707, 6.701, 10.134], [4.128, 8.732, 5.733], [7.008, 7.414, 7.283], [8.808, 6.131, 5.759], [6.715, 4.896, 8.047], [2.352, 7.602, 7.329], [0.992, 7.728, 16.467], [8.712, 0.802, 5.107], [5.163, 9.678, 11.396], [2.51, 1.845, 7.418], [9.136, 0.893, 9.645], [7.554, 9.009, 10.832], [8.764, 2.179, 11.846], [8.709, 0.827, 23.638], [3.324, 6.234, 19.596], [5.75, 7.839, 17.994], [2.107, 8.113, 19.434], [2.307, 0.72, 19.192], [8.678, 2.578, 21.683], [3.999, 0.515, 13.833], [4.431, 6.072, 17.838], [1.024, 7.813, 23.711], [9.753, 5.997, 17.92], [9.562, 3.18, 17.786], [2.023, 3.145, 18.246], [4.833, 4.315, 22.168], [8.712, 7.819, 23.647], [8.676, 9.566, 21.691], [4.825, 2.578, 18.134], [5.953, 2.568, 21.871], [3.463, 0.82, 23.65], [8.681, 6.077, 21.682], [2.231, 5.046, 16.092], [0.708, 6.071, 21.882], [0.871, 4.469, 17.422], [7.781, 1.068, 18.876], [9.935, 4.335, 20.124], [3.464, 7.81, 23.638], [7.422, 6.068, 23.264], [9.946, 0.862, 20.125], [10.088, 4.323, 22.169], [5.946, 0.359, 15.992], [6.749, 3.852, 16.729], [7.417, 2.573, 23.264], [3.429, 6.049, 21.69], [8.628, 5.8, 19.566], [3.351, 9.672, 19.613], [10.089, 7.818, 22.181], [3.423, 9.572, 21.693], [3.424, 2.559, 21.684], [3.462, 4.306, 23.644], [10.089, 0.821, 22.176], [1.022, 0.821, 23.706], [1.019, 4.321, 23.702], [7.42, 9.57, 23.272], [4.955, 9.563, 14.886], [4.514, 9.469, 18.028], [0.701, 2.571, 21.885], [2.173, 9.566, 23.281], [6.273, 7.816, 23.695], [0.702, 9.568, 21.898], [8.944, 2.562, 19.546], [5.862, 4.403, 18.345], [6.268, 4.319, 23.693], [9.95, 9.382, 17.973], [8.709, 4.327, 23.635], [8.659, 3.606, 15.966], [3.342, 2.392, 19.487], [9.587, 7.738, 19.993], [7.131, 9.139, 18.511], [2.172, 6.062, 23.275], [0.448, 7.638, 18.354], [3.219, 8.939, 15.778], [4.832, 0.82, 22.174], [0.136, 3.698, 15.62], [6.27, 0.826, 23.697], [4.725, 0.774, 20.079], [4.67, 7.763, 20.003], [4.84, 7.814, 22.171], [8.79, 9.798, 19.458], [5.948, 9.57, 21.887], [6.898, 6.28, 18.647], [2.173, 2.567, 23.272], [5.954, 6.065, 21.873], [4.347, 4.412, 19.976], [1.984, 7.426, 14.213], [1.931, 1.826, 15.341], [8.757, 10.067, 15.292], [1.622, 5.842, 18.761], [3.43, 0.115, 11.71], [5.756, 2.549, 14.408], [6.182, 2.498, 11.078], [3.756, 6.335, 15.67], [6.713, 9.477, 13.591], [8.238, 2.019, 14.995], [10.329, -0.022, 11.898], [7.406, 3.994, 19.553], [2.005, 4.399, 10.765], [5.703, 7.785, 15.978], [8.44, 5.294, 14.89], [6.774, 5.944, 13.864], [0.297, 5.386, 13.724], [5.885, 0.656, 18.097]]}, "run_times": ["melt and quench of 2 cells with the learned potential PET-MAD, 64 runs (162 atoms): 2,030 to 5,521 s each on 4 vCPUs (AMD EPYC, Intel Xeon).", "r²SCAN relaxation in VASP, 128 runs (162 atoms): 865 to 6,816 s each on 16 vCPUs (AMD EPYC, Intel Xeon).", "HSE06 single point in VASP, 4 runs (162 atoms): 1,138 to 2,024 s each on 16 vCPUs (AMD EPYC, Intel Xeon)."]}